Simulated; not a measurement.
{"formula": "La12MgCu5", "space_group": "Immm", "property": "plasma frequency and Fermi velocity", "method": {"name": "r²SCAN", "program": "The DFT code and BoltzTraP2 26.3.1", "known_error": "In our tests on 28 metals, its plasma frequencies missed the measured ones by 13% in the median and were mostly too high, most of all in the magnets Fe and FeSn, at 1.7 and 2.6 times the measured."}, "notes": ["BoltzTraP2 interpolated the bands from 1148 irreducible k-points. The sums over the Fermi surface are at 300 K, without spin–orbit coupling. The plasma frequency is Drude's, unscreened. All electrons are taken to have one mean free path λ, which isn't calculated. Correlations that make electrons heavier are left out."], "structure": {"cell": {"a": 9.681, "b": 10.295, "c": 10.989}, "sites": [["La", "8l", 0, 0.1877, 0.2829], ["La", "8m", 0.3102, 0, 0.177], ["La", "8n", 0.2122, 0.3233, 0], ["Mg", "2a", 0, 0, 0], ["Cu", "2c", 0.5, 0.5, 0], ["Cu", "4h", 0, 0.3615, 0.5], ["Cu", "4j", 0.5, 0, 0.3838]], "relaxed_in": "r²SCAN", "starting_structure": "a calculated one from the Alexandria database"}, "values": {"plasma_frequency_eV": 1.61, "rms_fermi_velocity_1e5_m_per_s": 1.51, "resistivity_times_mean_free_path_1e-16_ohm_m2": 31.6, "lowest_plasma_frequency_eV": 1.47, "highest_plasma_frequency_eV": 1.8, "resistivity_times_mean_free_path_along_best_axis_1e-16_ohm_m2": 26.2, "resistivity_times_mean_free_path_along_worst_axis_1e-16_ohm_m2": 37.7}, "ground_state": {"method": "r²SCAN", "program": "dft", "energy_above_hull_meV_per_atom": 37, "magnetic_order": "none"}, "notes_on_the_results": {"notes": ["The plasma frequency is 1.80 eV along c, 1.56 along a and 1.47 along b, with a root mean square of 1.61. On their own k-mesh, these sums have 1.33 states per eV and atom at the Fermi level.", "The resistivity times λ is 26.2 × 10⁻¹⁶ Ω m² along c, 33.2 along a and 37.7 along b, with a harmonic mean of 31.6."]}, "run_times": {"this_property": ["r²SCAN single point with band energies, 10 runs (18 atoms, 96 k-points): from 60 s (bands at 320 k-points) to 4.4 min (bands at 574 k-points) on 16 vCPUs, summing to 18 min.", "BoltzTraP2, band interpolation and Boltzmann transport, 5 runs (18 atoms): from 3 s (13 bands, 30 irreducible k-points) to 14 s (14 bands, 1,148 irreducible k-points) on 4 vCPUs (AMD EPYC), summing to 28 s.", "Together these used 4.8 vCPU-hours."]}}